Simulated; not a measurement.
{"formula": "MgCdO2", "space_group": "Pmmn", "property": "band gap", "method": {"name": "HSE06, without phonons or spin–orbit coupling, but for the values that name the coupling", "program": "dft", "known_error": "In our tests on 31 oxides and halides of Zn, Cd, Ga, In, Ge, Sn or Sb, HSE06's gap was nearly always narrower than the measured one, by 0.55 eV on average."}, "notes": ["HSE06's band edges were sought on its k-mesh, at points where the ground state's bands lie at or near their edges, and where its own levels pointed to a narrower gap. So a place that symmetry doesn't fix is usually taken from those bands, and is only rough.", "Coordinates of k are in the reciprocal axes of the conventional cell."], "caution": "The crystal's structure or ground state is in some doubt; see the notes after the results.", "structure": {"origin_choice": 2, "cell": {"a": 3.12, "b": 4.499, "c": 6.416}, "sites": [["Mg", "2a", 0.25, 0.25, 0.115], ["Cd", "2a", 0.25, 0.25, 0.6302], ["O", "2b", 0.25, 0.75, 0.101], ["O", "2b", 0.25, 0.75, 0.6537]], "relaxed_in": "r²SCAN", "starting_structure": "a calculated one from the Open Quantum Materials Database"}, "values": {"band_gap_eV": 2.55, "gap_type": "indirect", "valence_top_at": "near k = (0, 0.44, 0.48)", "conduction_bottom_at": "Γ", "least_direct_gap_eV": 3.17, "least_direct_gap_at": "Γ", "band_gap_with_spin_orbit_eV": 2.55}, "ground_state": {"method": "r²SCAN", "program": "dft", "energy_above_hull_meV_per_atom": 69, "band_gap_eV": 1.71, "magnetic_order": "none"}, "notes_on_the_results": {"notes": ["Spin–orbit coupling doesn't change the gap in r²SCAN on this structure, and so is taken not to change HSE06's.", "The remaining notes are on the crystal's structure and ground state.", "Another structure of this formula, one from OQMD in space group R-3m, lies 10 meV per atom below the crystal."]}, "run_times": {"this_property": ["HSE06 single point with band energies (8 atoms, 108 k-points, bands at 7 k-points): 14 s on 16 vCPUs (AMD EPYC).", "r²SCAN+SOC single point with band energies (8 atoms, 108 k-points, with a search for the band edges over many further k-points): 7 s on 16 vCPUs (AMD EPYC).", "Together these used 5.6 vCPU-minutes.", "Of these, the runs added for a study of the band edges with spin–orbit coupling (methods run: r²SCAN+SOC) used 1.9 vCPU-minutes.", "A calculation may also rest on runs that weren't added for it."]}}